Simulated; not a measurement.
{"material": "amorphous SiO₂/largely crystalline HfO₂ with an oxide layer of 50% Sn and 50% Zr", "family": "dipole layers between amorphous silica and largely crystalline hafnia", "design": {"dopant": "Zr", "codopant": "Sn", "share": 50}, "added_cations_1e14_per_cm2": {"Sn": 3.63, "Zr": 3.63}, "method": "Learned potentials made this structure. NEP89 quenched the two films, and PET-MAD relaxed them, and then, with every mass set to 25 u, melted the middle of the stack at 5000 K, held it at 3200 K for 4.5 ps, cooled it to 1400 K in 9 ps and then to 100 K, and relaxed it. r²SCAN at 500 eV (PAW, Γ point, dipole correction) then relaxed it for up to 12 steps, towards 0.12 eV/Å. Atoms tagged 0 stayed where the potentials put them, and those tagged 2 moved as one body. The undoped stacks' and crystalline oxides' values were calculated beforehand in the DFT code, with the same PAW files. A threshold shift is the vacuum step of a blank, which is the same stack with a layer of HfO₂, less this stack's.", "check_against_measurements": "This method missed its check: for six elements, differences between mean shifts were 0.32 V off, where 0.25 was allowed and predicting no change gives 0.44. That supports a large change's direction, and not its size. The other quantities are unchecked. No measured shift was compared for Sn. No measured shift was compared for Zr.", "limits": "There is no silicon channel, gate metal or fixed charge, and the layer was put at the interface by hand. The potentials have no explicit long-range electrostatics. PET-MAD's energies favour large dipoles more than r²SCAN's do, so it probably exaggerates differences between layers. The slab's free faces can set its gap. The melt's height is fixed by an assumed volume for each oxide, which the added thickness mostly repeats.", "note": "This is one small glass. Its step scatters from glass to glass by 0.6 to 1.2 V, depending on the layer, so only the mean of many is a prediction. A state's shares are as the DFT code divides it among the atoms, and another division would give other shares.", "zero_of_the_shifts": "The blank only adds HfO₂ to HfO₂, which should shift nothing, yet its vacuum step lies 0.26 ± 0.05 V from that of the stack with no layer, for an unknown cause. So the zero of these shifts is unsure by about that much, and those from the blank were mostly more negative than the measured ones. This layer's mean shift is negative from the blank and positive from the stack with no layer, so the calculation doesn't show which way it moves a threshold.", "threshold_shift_of_all_cells_V": {"mean": -0.092, "standard_error": 0.066, "cells": 121, "mean_from_the_stack_with_no_layer": 0.193}, "r2SCAN": {"vacuum_step_hafnia_less_silica_eV": -0.893, "slab_gap_eV": 3.903, "highest_filled_state_shares": {"O": 0.96, "Si": 0.0, "Hf": 0.04, "Sn": 0.0, "Zr": 0.0}, "lowest_empty_state_shares": {"O": 0.57, "Si": 0.02, "Hf": 0.07, "Sn": 0.26, "Zr": 0.07}, "threshold_shift_V": -0.075, "largest_force_left_eV_per_angstrom": 0.076, "dopants": {"Sn": {"effective_coordination_number": 5.32, "oxygen_bond_angstrom": 2.046, "share_of_its_oxygens_on_Si": 0.16, "share_of_its_oxygens_on_Hf": 0.63}, "Zr": {"effective_coordination_number": 4.86, "oxygen_bond_angstrom": 2.054, "share_of_its_oxygens_on_Si": 0.11, "share_of_its_oxygens_on_Hf": 0.61}}, "Si_O_Si_bridges": 46, "oxygens_on_one_Si": 4, "O_O_bonds": 0}, "structure_from_the_learned_potentials": {"cell_angstrom": [10.5, 10.5, 30.0], "elements": "O O O Si O O Si O O Si Si Si O O Si Si O Si O Si O Si Si Si O O Si O Si O O O Si Si O O Si O O Si O O Si O O O O O O O O O O Si O Si Si O O Si O O O O O O O O Si O O O O Hf Hf O O O O O O O O Hf Hf O O Hf O O O Hf O O O O Hf Hf O O O O Hf O Hf O O O Hf O Hf Hf O O O O O Hf Hf Hf O O O Hf Hf O O Hf O Hf O O O Hf O Hf O O O O Hf O Hf O O O O O O Sn O O Sn Zr Zr O O O O Sn O Zr O O O Zr Sn O", "tags": "011011110011110001000010000011011101011110111101000011001110011110001010212112212221211212111111112222111222212212111221122122111222221121122211111111111111111111111111", "positions_angstrom": [[9.99, 1.163, 5.669], [6.186, 0.65, 11.155], [2.987, 7.349, 12.66], [6.334, 0.602, 7.459], [10.194, 8.194, 9.636], [5.789, 6.864, 12.589], [8.474, 2.819, 11.526], [0.835, 9.018, 11.868], [8.33, 4.993, 8.161], [7.31, 4.896, 9.426], [0.008, 1.653, 9.558], [3.76, 7.482, 9.597], [8.724, 9.91, 10.968], [1.208, 2.425, 10.28], [10.016, 8.405, 8.05], [2.273, 7.023, 7.279], [2.165, 5.665, 6.381], [6.958, 7.206, 11.479], [5.89, 4.426, 8.745], [10.462, 2.546, 6.458], [2.137, 4.033, 8.45], [7.879, 7.685, 6.236], [3.533, 3.524, 12.357], [8.198, 4.75, 6.545], [9.816, 9.944, 7.549], [5.176, 10.099, 6.907], [4.969, 8.501, 7.129], [7.59, 0.715, 6.44], [5.952, 1.404, 12.575], [7.071, 6.312, 10.133], [8.616, 7.689, 7.673], [7.41, 2.209, 12.617], [0.642, 4.292, 12.338], [10.27, 9.43, 10.675], [2.608, 6.528, 8.804], [7.728, 3.969, 10.679], [9.007, 10.452, 6.224], [0.316, 5.508, 13.323], [3.429, 3.606, 10.737], [7.16, 10.08, 10.411], [3.224, 9.867, 12.851], [3.49, 7.952, 6.684], [4.264, 6.408, 12.261], [2.519, 6.019, 17.359], [9.091, 1.904, 10.323], [4.015, 4.957, 12.906], [8.546, 9.016, 5.472], [8.356, 7.076, 12.28], [6.987, 0.029, 8.824], [0.841, 7.789, 7.328], [8.214, 6.169, 5.702], [1.482, 3.083, 6.097], [4.317, 6.393, 10.634], [4.113, 10.124, 14.215], [6.249, 7.796, 6.391], [5.566, 3.624, 7.346], [2.007, 3.792, 10.004], [6.572, 8.654, 10.876], [0.439, 0.13, 9.822], [2.477, 4.132, 6.865], [10.492, 2.224, 8.041], [5.558, 0.325, 13.745], [4.427, 8.857, 15.188], [3.012, 8.68, 10.417], [1.917, 3.321, 12.9], [5.664, 2.043, 7.659], [4.088, 3.887, 6.718], [4.992, 8.235, 8.718], [2.468, 8.746, 11.962], [6.736, 4.058, 6.298], [1.12, 4.858, 10.884], [9.41, 3.754, 6.115], [3.618, 0.49, 22.514], [6.113, 2.277, 18.462], [2.205, 5.746, 22.999], [10.386, 3.937, 15.972], [2.551, 9.312, 20.944], [8.826, 2.248, 24.479], [8.828, 9.244, 24.48], [10.245, 5.75, 20.637], [1.09, 0.497, 22.714], [6.341, 3.998, 22.714], [0.768, 9.248, 24.526], [6.544, 5.744, 19.049], [10.122, 0.496, 24.106], [8.008, 4.613, 14.673], [4.996, 2.243, 20.211], [2.206, 9.246, 23.0], [9.244, 7.357, 15.248], [8.827, 5.748, 24.481], [10.062, 0.934, 18.595], [9.04, 3.939, 20.407], [7.545, 3.876, 18.916], [4.604, 2.382, 17.074], [7.702, 5.714, 20.78], [10.402, 3.993, 18.771], [3.791, 7.578, 20.408], [8.804, 7.712, 17.092], [8.869, 7.491, 22.522], [3.576, 9.244, 24.472], [8.87, 0.492, 22.523], [0.768, 2.248, 24.527], [1.043, 9.168, 18.676], [7.704, 9.338, 20.836], [1.231, 5.679, 19.095], [6.342, 0.499, 22.714], [3.616, 3.994, 22.516], [1.088, 3.996, 22.711], [4.869, 7.496, 24.101], [7.553, 9.32, 17.087], [7.458, 9.248, 23.007], [2.204, 2.248, 22.999], [10.246, 7.147, 18.521], [6.016, 2.247, 24.527], [5.098, 4.304, 18.537], [9.976, 1.216, 15.51], [2.124, 7.569, 19.277], [4.869, 0.496, 24.1], [10.122, 3.996, 24.105], [8.954, 0.624, 20.42], [2.521, 2.27, 20.842], [1.091, 7.496, 22.713], [6.343, 7.498, 22.716], [3.885, 4.014, 20.38], [4.869, 3.996, 24.1], [6.016, 5.746, 24.528], [7.65, 7.594, 19.034], [6.456, 9.32, 19.076], [10.206, 9.251, 20.242], [7.456, 2.248, 23.006], [3.574, 2.245, 24.47], [3.576, 5.748, 24.471], [0.769, 5.746, 24.526], [10.122, 7.496, 24.105], [3.184, 0.686, 15.063], [9.166, 7.469, 20.434], [3.618, 7.492, 22.514], [7.469, 0.636, 18.94], [7.798, 2.262, 20.949], [8.867, 3.995, 22.523], [7.457, 5.747, 23.008], [6.016, 9.249, 24.527], [3.764, 0.448, 20.428], [4.937, 0.265, 18.467], [4.997, 5.851, 20.49], [2.701, 9.138, 17.246], [7.609, 2.237, 16.859], [2.713, 3.68, 15.414], [10.29, 2.252, 20.698], [8.996, 6.08, 13.838], [10.2, 9.283, 17.173], [9.778, 3.379, 12.34], [3.87, 7.549, 16.726], [1.092, 2.57, 15.307], [8.906, 0.493, 16.957], [2.52, 3.879, 18.807], [4.871, 5.918, 16.164], [1.705, 1.892, 17.114], [4.665, 2.417, 12.646], [3.753, 4.386, 16.888], [7.845, 5.83, 17.279], [8.49, 4.054, 16.502], [5.045, 7.655, 18.485], [2.462, 5.604, 20.8], [5.03, 9.25, 20.552], [3.358, 0.668, 17.066], [1.11, 2.293, 19.124], [2.246, 0.465, 19.002]]}, "structure_after_r2SCAN": {"cell_angstrom": [10.5, 10.5, 30.0], "elements": "O O O Si O O Si O O Si Si Si O O Si Si O Si O Si O Si Si Si O O Si O Si O O O Si Si O O Si O O Si O O Si O O O O O O O O O O Si O Si Si O O Si O O O O O O O O Si O O O O Hf Hf O O O O O O O O Hf Hf O O Hf O O O Hf O O O O Hf Hf O O O O Hf O Hf O O O Hf O Hf Hf O O O O O Hf Hf Hf O O O Hf Hf O O Hf O Hf O O O Hf O Hf O O O O Hf O Hf O O O O O O Sn O O Sn Zr Zr O O O O Sn O Zr O O O Zr Sn O", "tags": "011011110011110001000010000011011101011110111101000011001110011110001010212112212221211212111111112222111222212212111221122122111222221121122211111111111111111111111111", "positions_angstrom": [[9.99, 1.163, 5.669], [6.341, 0.845, 11.074], [3.123, 7.535, 12.676], [6.334, 0.602, 7.459], [10.218, 8.244, 9.64], [5.913, 6.995, 12.56], [8.601, 2.947, 11.544], [0.895, 9.106, 11.872], [8.33, 4.993, 8.161], [7.31, 4.896, 9.426], [0.094, 1.703, 9.571], [3.749, 7.521, 9.59], [8.796, 10.004, 10.953], [1.303, 2.462, 10.299], [10.016, 8.405, 8.05], [2.273, 7.023, 7.279], [2.165, 5.665, 6.381], [7.062, 7.306, 11.432], [5.89, 4.426, 8.745], [10.462, 2.546, 6.458], [2.137, 4.033, 8.45], [7.879, 7.685, 6.236], [3.678, 3.69, 12.343], [8.198, 4.75, 6.545], [9.816, 9.944, 7.549], [5.176, 10.099, 6.907], [4.969, 8.501, 7.129], [7.59, 0.715, 6.44], [6.113, 1.575, 12.501], [7.12, 6.335, 10.133], [8.616, 7.689, 7.673], [7.574, 2.325, 12.656], [0.736, 4.501, 12.294], [10.329, 9.49, 10.668], [2.608, 6.528, 8.804], [7.739, 3.975, 10.662], [9.007, 10.452, 6.224], [0.508, 5.766, 13.234], [3.508, 3.693, 10.732], [7.237, 10.17, 10.401], [3.272, 10.088, 12.786], [3.49, 7.952, 6.684], [4.378, 6.576, 12.26], [2.998, 6.68, 17.207], [9.223, 1.994, 10.386], [4.164, 5.114, 12.872], [8.546, 9.016, 5.472], [8.496, 7.271, 12.185], [6.987, 0.029, 8.824], [0.841, 7.789, 7.328], [8.214, 6.169, 5.702], [1.482, 3.083, 6.097], [4.35, 6.48, 10.64], [4.283, 10.347, 14.076], [6.249, 7.796, 6.391], [5.566, 3.624, 7.346], [2.082, 3.833, 10.004], [6.634, 8.749, 10.839], [0.512, 0.172, 9.799], [2.477, 4.132, 6.865], [10.492, 2.224, 8.041], [5.748, 0.418, 13.567], [4.582, 9.007, 14.914], [3.022, 8.746, 10.39], [2.041, 3.568, 12.938], [5.664, 2.043, 7.659], [4.088, 3.887, 6.718], [4.992, 8.235, 8.718], [2.542, 8.894, 11.954], [6.736, 4.058, 6.298], [1.213, 4.953, 10.817], [9.41, 3.754, 6.115], [4.278, 1.232, 22.398], [6.673, 2.952, 18.357], [2.866, 6.489, 22.883], [10.869, 4.774, 15.973], [3.177, 10.037, 20.815], [9.486, 2.99, 24.362], [9.488, 9.986, 24.364], [10.87, 6.502, 20.536], [1.75, 1.24, 22.598], [7.002, 4.741, 22.598], [1.428, 9.99, 24.41], [7.142, 6.46, 18.921], [10.782, 1.239, 23.99], [8.353, 5.152, 14.723], [5.616, 2.932, 20.141], [2.866, 9.989, 22.883], [9.711, 7.995, 15.058], [9.487, 6.491, 24.365], [10.608, 1.709, 18.477], [9.659, 4.67, 20.302], [8.189, 4.593, 18.754], [5.134, 3.071, 16.959], [8.33, 6.44, 20.637], [11.028, 4.709, 18.702], [4.419, 8.304, 20.299], [9.398, 8.424, 16.942], [9.53, 8.234, 22.405], [4.236, 9.987, 24.356], [9.53, 1.235, 22.407], [1.428, 2.99, 24.411], [1.657, 9.846, 18.553], [8.339, 10.045, 20.724], [1.823, 6.394, 19.015], [7.002, 1.242, 22.597], [4.277, 4.736, 22.4], [1.749, 4.739, 22.595], [5.53, 8.239, 23.985], [8.135, 10.021, 16.941], [8.118, 9.99, 22.89], [2.864, 2.99, 22.882], [10.853, 7.88, 18.399], [6.676, 2.99, 24.411], [5.729, 4.948, 18.476], [10.492, 1.995, 15.416], [2.739, 8.259, 19.178], [5.529, 1.238, 23.983], [10.782, 4.739, 23.989], [9.566, 1.35, 20.307], [3.144, 3.004, 20.725], [1.751, 8.238, 22.597], [7.003, 8.241, 22.6], [4.525, 4.73, 20.281], [5.53, 4.739, 23.984], [6.676, 6.489, 24.412], [8.256, 8.328, 18.9], [7.059, 10.032, 18.968], [10.821, 9.995, 20.105], [8.116, 2.99, 22.89], [4.235, 2.987, 24.353], [4.237, 6.49, 24.354], [1.43, 6.488, 24.409], [10.782, 8.238, 23.989], [3.648, 1.041, 14.99], [9.769, 8.214, 20.308], [4.279, 8.235, 22.398], [8.054, 1.326, 18.855], [8.426, 3.012, 20.82], [9.527, 4.738, 22.407], [8.117, 6.49, 22.892], [6.676, 9.992, 24.411], [4.379, 1.17, 20.311], [5.52, 0.986, 18.34], [5.624, 6.58, 20.375], [3.343, 9.834, 17.213], [8.106, 2.88, 16.781], [3.237, 4.349, 15.308], [10.92, 2.968, 20.605], [9.301, 6.579, 13.82], [10.788, 10.006, 17.042], [9.872, 3.618, 12.312], [4.366, 8.126, 16.687], [1.515, 3.391, 15.263], [9.468, 1.199, 16.862], [3.148, 4.584, 18.689], [5.456, 6.506, 16.236], [2.246, 2.601, 17.008], [4.824, 2.588, 12.611], [4.274, 5.009, 16.82], [8.409, 6.58, 17.167], [8.985, 4.723, 16.544], [5.623, 8.354, 18.382], [3.101, 6.312, 20.682], [5.656, 9.98, 20.441], [3.889, 1.376, 16.941], [1.717, 3.002, 19.031], [2.82, 1.192, 18.9]]}, "run_times": ["melt and quench of 2 cells with the learned potential PET-MAD, 64 runs (168 atoms): 2,034 to 7,077 s each on 4 vCPUs (AMD EPYC, Intel Xeon).", "r²SCAN relaxation, 127 runs (168 atoms): 129 to 1,223 s each on 16 vCPUs (AMD EPYC, Intel Xeon).", "HSE06 single point, 4 runs (168 atoms): 592 to 696 s each on 16 vCPUs (AMD EPYC, Intel Xeon)."]}